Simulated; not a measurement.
{"film": "amorphous In–Ga oxide (In:Ga = 3:1)", "defect": "an oxygen vacancy", "method": "Plane-wave PAW DFT in VASP 6.6.1, with the potentials In_d, Ga_d_GW, Zn, O and H, at 450 eV, in a periodic amorphous cell of about 72 metal atoms, made self-consistent at the one k-point (¼, ¼, ¼). Each run begins with a rough one in PBEsol, which in a charged cell gives a BRMIX warning, as it starts from neutral atoms. Every run is a single point at a structure that r²SCAN relaxed in our DFT code, in a cell that a learned potential had quenched. A defect's structure is a minimum from a search about one site. It needn't be the lowest there, nor its charge the stable one. The cell has one defect for about 100 O, and a uniform background cancels any charge. Its O are matched to the perfect film's by the least movement, which also names any vacant site, and a distance from the defect is from the nearest of that site and its H. The O K edge is the absorption of X-rays by one O's 1s electron, in the dipole approximation, as the mean of three polarisations. The cell is made self-consistent, without spin, with a whole 1s electron or half of one taken from that O and from the cell, in the meta-GGA r²SCAN or LAK. With that density held, the empty levels are found at four special k-points. A line's energy is its level, plus the cost in total energy of the whole hole in the same functional, plus one constant for each method, which puts crystalline ZnO's highest peak at 537.6 eV, the median of seven published spectra, which span 1.1 eV. Lines are Gaussians, 1 eV wide at half height, and there are no vibrations or excitations of a second electron. Everything is for 528 to 548 eV. The edge is where the cross-section first reaches 0.25 Mb, the mean energy is weighted by it, and a peak is a maximum that stands out by 3% of the highest. An initial-state shift is the depth of r²SCAN's 1s level with no hole, less the mean in the perfect cell. For that, the levels of the half of the atoms that lie furthest from the defect are aligned with the perfect cell's. The O is the hydroxyl's, or at a vacancy the one within 4 Å whose level the vacancy changes most, up or down. It's compared with the O at the same site of the perfect film. A film's spectrum would be the mean over all its O. In, Ga and Zn count as bonded to O within 2.65, 2.35 and 2.5 Å, and to H within 2.45, 2.2 and 2.25, and H to O within 1.3.", "film's_making": "The film is modelled by 8 cubic, periodic and stoichiometric cells of 180 atoms, with no surface and no hydrogen of their own. A learned potential cooled each from a melt, at 10 K/ps from 1,900 to 700 K, at no pressure. r²SCAN relaxed the cells to zero pressure, though a cube keeps a shear stress of about 1 GPa, and aged them: it put a vacancy (neutral, and +2) or a proton at each O, or a hydride beside each metal atom, relaxed, undid that and relaxed again, and kept any form that was over 0.04 eV lower with no O–O or metal–metal bond. A wider search can still find lower ones. A sputtered or ALD film isn't made so, and its structure may differ.", "known_errors": "At three sites in r²SCAN with a whole hole, a 3×3×3 mesh in place of the four k-points changed the cross-section by 1% on average, and moved the edge and peaks by at most 0.1 eV, though a faint peak can come or go. No larger cell was tried, and no second code has repeated a spectrum.", "lab_check": "Six measured peaks of crystalline β-Ga₂O₃, In₂O₃ and Mg(OH)₂ were compared with our nearest ones. On the scale that we had fixed beforehand, from the highest peaks of ZnO and MgO, r²SCAN's with a whole hole were 1.0 eV off on average, or 30% of the peaks' spacing, which misses our bar of 15%. That matched different peaks of MgO, so after seeing the spectra we set the scale here on ZnO alone. On it the miss is 0.5 eV (15%) with a whole hole in either functional, which is no fresh test. Half a hole does as well on the oxides, but gives no separate first peak in the hydroxide. The heights weren't checked, and we found no measured spectrum of a film like these or of a defect.", "series": "O K edges: oxygen vacancies in amorphous In–Ga oxide (In:Ga = 3:1)", "cell": {"name": "cell 5, site 174", "atoms_with_no_defect": "In54 Ga18 O108", "side_Å": 13.21, "film's_density_g/cm³": 6.51}, "charge": "0", "metals_about_the_vacant_site_in_the_perfect_film": "In2Ga2", "atoms_within_4_Å_of_the_defect_or_described_below,_by_their_numbers_in_this_cell,_xyz_in_Å": "the vacant site: 0.00 0.00 0.00; Ga 65: 0.81 0.64 1.09; Ga 61: -0.99 1.18 -0.63; O 72: 2.40 0.31 0.14; O 94: 0.48 -0.86 2.25; In 5: 1.73 -1.22 -1.39; In 30: -0.75 -2.28 1.16; O 95: -2.47 0.06 -1.23; O 109: 0.71 -2.73 -0.28; O 128: 0.04 1.72 2.43; O 129: -0.43 1.96 -2.20; O 118: 0.10 -1.35 -2.74; O 148: -2.31 -1.01 1.80; O 99: -2.06 2.54 0.24; O 125: -1.93 -2.87 -0.63; In 45: -1.97 -1.74 -2.51; O 91: 2.47 0.30 -2.65; In 28: -1.02 -0.02 3.62; In 23: -3.78 -0.68 0.33", "O": "atom 99", "is": "the most changed O within 4 Å", "neighbours_(and_how_many_O_each_metal_has)": "Ga at 1.87 Å (4 O), Ga at 1.94 Å (3 O), In at 2.21 Å (6 O)", "from_the_defect_Å": 3.27, "in_the_perfect_film": "Ga at 1.88 Å (4 O), Ga at 1.89 Å (4 O), In at 2.23 Å (6 O)", "moved_from_there_Å": 0.06, "initial-state_shift_in_r²SCAN_eV": 0.15, "of_which_the_change_from_the_perfect_film_eV": -0.28, "absorption_in_the_perfect_film": {"cross-section_in_Mb_at_every_0.5_eV_from_528_eV": {"r²SCAN, whole hole": "0.00 0.00 0.00 0.00 0.00 0.00 0.01 0.05 0.12 0.27 0.49 0.79 1.11 1.31 1.28 1.02 0.85 0.79 0.73 0.72 0.69 0.63 0.57 0.54 0.55 0.56 0.54 0.49 0.43 0.39 0.34 0.30 0.27 0.28 0.34 0.38 0.36 0.34 0.35 0.36 0.37", "r²SCAN, half a hole": "0.00 0.00 0.00 0.00 0.00 0.01 0.04 0.09 0.17 0.28 0.43 0.62 0.81 1.08 1.24 1.19 1.10 1.01 0.98 1.00 0.93 0.81 0.70 0.69 0.76 0.80 0.74 0.63 0.55 0.48 0.42 0.35 0.32 0.36 0.42 0.42 0.40 0.39 0.39 0.42 0.46", "LAK, whole hole": "0.00 0.00 0.00 0.00 0.00 0.00 0.01 0.05 0.12 0.27 0.50 0.82 1.13 1.29 1.21 1.00 0.86 0.76 0.70 0.68 0.65 0.61 0.55 0.52 0.52 0.54 0.53 0.48 0.42 0.37 0.32 0.30 0.28 0.28 0.34 0.39 0.36 0.34 0.34 0.35 0.36"}, "peaks_in_eV_(and_Mb)": {"r²SCAN, whole hole": "534.7 (1.34)", "r²SCAN, half a hole": "535.1 (1.24), 540.4 (0.80)", "LAK, whole hole": "534.6 (1.29), 545.5 (0.39)"}, "edge_eV": {"r²SCAN, whole hole": 532.43, "r²SCAN, half a hole": 532.38, "LAK, whole hole": 532.43}, "mean_energy_eV": {"r²SCAN, whole hole": 538.5, "r²SCAN, half a hole": 538.84, "LAK, whole hole": 538.49}}, "absorption_with_the_defect": {"cross-section_in_Mb_at_every_0.5_eV_from_528_eV": {"r²SCAN, whole hole": "0.00 0.00 0.00 0.00 0.00 0.02 0.06 0.12 0.22 0.33 0.50 0.82 1.12 1.11 0.91 0.83 0.81 0.77 0.78 0.82 0.75 0.66 0.60 0.58 0.60 0.62 0.57 0.47 0.40 0.37 0.35 0.32 0.29 0.35 0.40 0.39 0.37 0.35 0.32 0.32 0.35", "r²SCAN, half a hole": "0.00 0.00 0.00 0.00 0.02 0.05 0.10 0.17 0.24 0.34 0.51 0.72 0.91 1.02 1.00 0.94 0.90 0.89 0.97 0.99 0.92 0.83 0.76 0.80 0.87 0.85 0.71 0.57 0.52 0.48 0.42 0.36 0.38 0.44 0.45 0.44 0.43 0.39 0.37 0.41 0.43", "LAK, whole hole": "0.00 0.00 0.00 0.00 0.00 0.02 0.06 0.12 0.22 0.33 0.51 0.83 1.12 1.08 0.90 0.81 0.77 0.74 0.75 0.77 0.71 0.64 0.58 0.55 0.57 0.60 0.56 0.47 0.39 0.36 0.34 0.32 0.30 0.35 0.41 0.39 0.36 0.34 0.31 0.31 0.34"}, "peaks_in_eV_(and_Mb)": {"r²SCAN, whole hole": "534.2 (1.16), 537.4 (0.82), 540.4 (0.62), 545.0 (0.41)", "r²SCAN, half a hole": "534.6 (1.02), 537.3 (1.00), 540.1 (0.87), 544.8 (0.45)", "LAK, whole hole": "534.2 (1.15), 540.5 (0.60), 545.1 (0.41)"}, "edge_eV": {"r²SCAN, whole hole": 532.15, "r²SCAN, half a hole": 532.06, "LAK, whole hole": 532.16}, "mean_energy_eV": {"r²SCAN, whole hole": 538.55, "r²SCAN, half a hole": 538.84, "LAK, whole hole": 538.55}}, "change_from_the_perfect_film_eV": {"edge": {"r²SCAN, whole hole": -0.29, "r²SCAN, half a hole": -0.32, "LAK, whole hole": -0.27}, "mean energy": {"r²SCAN, whole hole": 0.06, "r²SCAN, half a hole": 0.0, "LAK, whole hole": 0.06}}, "run_times": ["r²SCAN ground state, with core levels and field gradients, in VASP, 2 runs (179 to 180 atoms): 562 to 645 s each on 16 vCPUs (AMD EPYC).", "r²SCAN single point with a core hole, and its absorption at that density, in VASP, 2 runs (179 to 180 atoms): 2,338 to 2,441 s each on 16 vCPUs (AMD EPYC, Intel Xeon).", "r²SCAN single point with half a core hole, and its absorption at that density, in VASP, 2 runs (179 to 180 atoms): 2,326 to 2,529 s each on 16 vCPUs (Intel Xeon).", "LAK single point with a core hole, and its absorption at that density, in VASP, 2 runs (179 to 180 atoms): 2,907 to 3,187 s each on 16 vCPUs (AMD EPYC, Intel Xeon).", "LAK ground state, with core levels and field gradients, in VASP, 2 runs (179 to 180 atoms): 850 to 1,262 s each on 16 vCPUs (AMD EPYC, Intel Xeon)."]}